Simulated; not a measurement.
{"material": "amorphous As₂₉Te₅₆Se₁₅", "family": "infrared chalcogenide glasses", "design": {"base": "Te", "second": "As", "second_percent": 29, "third": "Se", "third_percent": 15, "fourth": null, "fourth_percent": 0}, "nominal_atomic_percent": {"As": 29.0, "Se": 15.0, "Te": 56.0}, "method": "One cell of this glass, which learned potentials quenched from the melt and DFT then relaxed. One cell's values scatter about the glass's. The melts were cooled under a load, which was chosen to bring six trial glasses near their measured densities. So fast a quench leaves more disorder than a real glass has, and the composition may really crystallise or unmix. VASP then calculated the cells in r²SCAN+rVV10 at one k-point, without spin. A learned potential proposes how the ions follow a strain or a field, and directions in which it slides are pinned. That can leave one cell's modulus a fifth too high. The moduli are Voigt's averages, an upper bound. Neighbours are counted within 0.4 Å of the sum of their covalent radii but not across four-membered rings, and their means are over the atoms. The mean bond length averages each kind of bond's median. The formation energy is from the elements' crystals and molecules, with no correction. The electrons' responses are plain r²SCAN's. The spectrum is of independent electrons on a finer mesh, with the empty bands raised by HSE06's shift. Tauc's line is fitted where α is 100,000 to 400,000 per cm. The index is at 1550 nm, from that spectrum alone. The index leaves out the defects' absorption, below the Tauc gap or under 0.25 eV in r²SCAN. A nearly gapless cell's index can be a fifth from the others'.", "check_against_measurements": {"summary": "Against measurements on chalcogenide films and glasses, this method's mean error, and its root-mean-square error in a change, were: density 3% low and 4% (32 cases, and 1 with no value); Young's modulus 14% low and 20% (32 cases); index 7% high and 11% (18 cases); dielectric constant κ 4% high and 24% (8 cases, and 2 with no value); Tauc gap 22% low and 29% (27 cases). Over amorphous materials of all sorts, they were 1% high and 2% for 50 bond lengths, and 1% high and 13% for 53 coordination numbers. Between like materials the Tauc gap did no better than predicting no change. There were too few cases to judge dielectric constant κ. No formation energy or thermal conductivity was compared.", "properties": {"density": {"bar": "met", "least_change_taken_as_resolved": "10%"}, "Young's modulus": {"bar": "missed, with an error in a change of 20%, against a bar of 13% and 44% for predicting no change", "least_change_taken_as_resolved": "22%"}, "refractive index": {"bar": "missed, with an error in a change of 11%, against a bar of 3.5% and 22% for predicting no change", "least_change_taken_as_resolved": "13%"}, "mean bond length": {"bar": "missed, with an error in a change of 2.7% among films, against a bar of 2% and 22% for predicting no change", "least_change_taken_as_resolved": "4%"}, "mean coordination number": {"bar": "missed, with an error in a change of 13% (15% among films), against a bar of 10% and 69% for predicting no change", "least_change_taken_as_resolved": "17%"}}, "failed": {"Tauc gap, between like materials": "an error in a change of 29%, against a bar of 9% and 24% for predicting no change"}}, "atoms_in_the_cell": {"As": 30, "Se": 15, "Te": 57}, "density_g_per_cm3": 5.2, "youngs_modulus_gpa": 16.002, "mean_coordination": 2.353, "mean_bond_length_angstrom": 2.635, "formation_energy_ev_per_atom": 0.085, "bulk_modulus_gpa": 13.339, "shear_modulus_gpa": 6.154, "failures": [], "structure_from_the_learned_potential": {"cubic_cell_side_angstrom": 14.78, "positions_angstrom": {"As": [[2.524, 6.201, 0.789], [13.368, 2.199, 6.945], [5.797, 7.423, 9.269], [1.397, 2.449, 9.017], [11.62, 14.634, 2.941], [0.653, 1.474, 11.184], [5.964, 7.34, 1.011], [6.57, 6.188, 12.372], [9.276, 12.958, 10.282], [7.873, 6.483, 10.314], [1.507, 13.882, 4.103], [4.651, 4.228, 4.666], [4.437, 2.138, 10.991], [3.171, 13.435, 11.041], [2.734, 0.797, 12.238], [8.351, 11.124, 2.397], [9.372, 5.906, 4.218], [1.833, 2.235, 5.221], [11.423, 13.558, 14.525], [8.713, 14.438, 4.64], [4.158, 8.029, 6.139], [11.114, 2.578, 9.846], [9.213, 11.695, 12.413], [12.687, 0.547, 13.304], [14.187, 12.799, 1.077], [0.007, 14.157, 13.835], [11.064, 13.863, 5.257], [9.501, 8.351, 4.663], [1.856, 8.417, 5.338], [3.075, 6.037, 7.195]], "Se": [[3.971, 7.917, 14.621], [13.15, 3.524, 8.966], [4.948, 5.274, 8.474], [2.261, 10.182, 3.788], [0.218, 0.596, 7.661], [4.834, 7.598, 11.491], [9.804, 4.059, 8.498], [2.788, 3.433, 3.378], [0.295, 1.163, 3.708], [9.202, 13.777, 13.608], [14.351, 4.922, 2.752], [7.669, 8.932, 3.196], [11.979, 7.382, 13.001], [9.305, 14.545, 2.288], [1.677, 12.944, 1.878]], "Te": [[5.387, 1.023, 5.173], [10.136, 10.37, 0.649], [7.834, 8.024, 13.872], [13.207, 5.094, 0.504], [10.65, 3.256, 1.264], [12.383, 11.756, 12.847], [10.926, 8.929, 11.088], [14.368, 10.416, 14.739], [6.314, 1.204, 14.084], [7.692, 5.44, 6.143], [14.231, 1.556, 0.39], [4.061, 0.083, 0.47], [10.865, 0.51, 8.227], [10.68, 11.34, 4.712], [7.784, 11.334, 6.337], [6.186, 0.187, 11.54], [0.467, 6.88, 14.062], [13.273, 10.644, 3.835], [11.522, 8.466, 2.223], [14.392, 12.702, 5.497], [7.802, 8.251, 6.805], [3.626, 10.581, 8.446], [9.327, 2.064, 5.586], [6.025, 4.655, 0.665], [11.535, 7.23, 9.01], [2.479, 9.679, 11.8], [9.749, 10.84, 8.837], [7.184, 0.96, 7.295], [12.539, 8.931, 7.023], [6.764, 11.037, 9.53], [11.681, 5.048, 12.125], [11.849, 13.754, 10.407], [3.906, 12.453, 6.445], [1.047, 9.692, 7.528], [5.267, 13.309, 2.453], [6.404, 2.837, 3.228], [3.013, 11.985, 13.251], [1.494, 7.123, 9.075], [3.532, 4.081, 14.281], [9.142, 4.304, 13.192], [12.556, 11.438, 8.385], [7.661, 3.898, 9.866], [0.018, 10.435, 10.786], [9.373, 5.949, 0.645], [5.532, 10.938, 4.786], [0.646, 3.85, 12.394], [13.374, 6.858, 4.142], [0.253, 4.127, 6.131], [3.752, 1.361, 8.595], [4.449, 6.747, 3.812], [11.699, 2.401, 3.726], [0.711, 13.041, 10.002], [6.098, 11.137, 0.887], [0.956, 8.795, 1.954], [2.557, 4.777, 10.618], [11.513, 5.493, 5.725], [6.581, 11.303, 12.306]]}}, "structure_relaxed_by_dft": {"cubic_cell_side_angstrom": 15.064, "positions_angstrom": {"As": [[2.529, 6.377, 0.909], [13.57, 2.173, 7.013], [5.73, 7.467, 9.5], [1.29, 2.34, 9.125], [11.283, 0.061, 2.827], [0.56, 1.464, 11.374], [5.909, 7.567, 0.988], [6.678, 6.266, 12.619], [9.495, 13.128, 10.526], [7.908, 6.763, 10.491], [1.756, 14.24, 3.91], [4.566, 4.147, 4.789], [4.382, 2.073, 11.108], [3.159, 13.706, 11.351], [2.675, 0.844, 12.475], [8.479, 11.252, 2.377], [9.73, 6.129, 4.132], [1.773, 2.154, 5.197], [11.678, 13.626, 14.791], [8.85, 14.865, 5.19], [4.353, 7.98, 6.221], [11.328, 2.628, 9.994], [9.366, 11.876, 12.683], [12.785, 0.461, 13.557], [14.439, 13.226, 1.109], [15.006, 14.556, 14.107], [11.315, 14.289, 5.2], [9.917, 8.581, 4.519], [2.094, 8.436, 5.347], [3.203, 6.013, 7.279]], "Se": [[3.85, 8.164, 14.994], [13.359, 3.554, 9.006], [5.112, 5.25, 8.524], [2.618, 10.09, 3.697], [0.081, 0.528, 7.783], [4.762, 7.433, 11.738], [10.117, 4.342, 8.855], [2.732, 3.477, 3.417], [0.227, 1.037, 3.712], [9.38, 13.905, 13.981], [14.633, 5.167, 2.964], [7.902, 9.031, 3.271], [12.389, 7.418, 13.134], [8.866, 0.094, 2.8], [1.731, 13.218, 1.743]], "Te": [[5.747, 0.857, 5.144], [10.278, 10.382, 0.668], [7.786, 8.114, 14.166], [13.6, 5.371, 0.67], [10.955, 3.414, 1.246], [12.646, 11.903, 13.003], [11.222, 8.876, 11.24], [14.422, 10.836, 15.0], [6.424, 1.381, 14.21], [7.884, 5.653, 6.013], [14.271, 1.675, 0.27], [4.266, 0.111, 0.366], [10.955, 0.575, 8.357], [10.588, 11.76, 5.006], [8.217, 11.595, 6.51], [6.304, 0.305, 11.687], [0.503, 7.129, 14.49], [13.734, 11.079, 4.035], [11.741, 8.714, 2.421], [0.408, 12.603, 5.497], [8.332, 7.958, 7.31], [3.825, 10.811, 8.465], [9.293, 2.241, 6.214], [5.916, 4.888, 0.753], [11.771, 7.456, 8.972], [2.613, 9.989, 12.024], [10.026, 10.952, 9.129], [6.749, 1.9, 7.519], [12.937, 9.281, 7.087], [7.048, 10.393, 9.876], [12.113, 4.98, 12.57], [11.991, 14.031, 10.559], [4.363, 12.808, 6.67], [1.312, 9.769, 7.539], [5.383, 13.521, 2.293], [6.473, 2.956, 3.425], [2.975, 12.25, 13.573], [1.698, 7.157, 9.173], [3.455, 4.33, 14.604], [9.386, 4.534, 13.333], [12.786, 11.697, 8.555], [7.887, 4.146, 10.076], [0.167, 10.61, 10.862], [9.417, 5.924, 0.653], [5.882, 11.323, 4.887], [0.613, 3.9, 12.473], [13.671, 7.028, 4.498], [0.253, 4.032, 6.232], [3.583, 1.057, 8.817], [4.995, 6.638, 3.997], [11.789, 2.501, 3.744], [0.771, 13.28, 10.237], [6.34, 11.373, 0.748], [0.505, 9.438, 2.416], [2.57, 4.734, 10.675], [11.703, 5.58, 5.798], [6.736, 11.546, 12.382]]}}, "run_times": ["melt and quench on a learned NEP in LAMMPS, and an anneal on PET-MAD-S 1.6, 6 runs (98 to 102 atoms): 650 to 714 s each on 4 vCPUs (Intel Xeon).", "r²SCAN+rVV10 relaxation in VASP, 6 runs (98 to 102 atoms): 644 to 2,000 s each on 16 vCPUs (AMD EPYC, Intel Xeon).", "r²SCAN response to a field in VASP, with no result, 2 runs: 68 to 91 s each on 16 vCPUs (AMD EPYC, Intel Xeon).", "r²SCAN+rVV10 elastic constants in VASP, 6 runs (98 to 102 atoms): 696 to 1,635 s each on 16 vCPUs (AMD EPYC, Intel Xeon).", "HSE06 levels in VASP, 4 runs (98 to 102 atoms): 126 to 335 s each on 16 vCPUs (AMD EPYC, Intel Xeon).", "r²SCAN optical spectrum in VASP, 4 runs (98 to 102 atoms): 412 to 1,110 s each on 16 vCPUs (AMD EPYC, Intel Xeon).", "r²SCAN response to a field in VASP, 2 runs (98 to 102 atoms): 4,393 to 6,372 s each on 16 vCPUs (AMD EPYC).", "r²SCAN+rVV10 force constants in VASP, 2 runs (98 to 102 atoms): 726 to 927 s each on 16 vCPUs (AMD EPYC)."]}